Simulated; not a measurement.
{"formula": "K3Bi2PuS6", "space_group": "C2/m", "property": "band gap", "method": {"name": "HSE06, without phonons or spin–orbit coupling", "program": "dft", "known_error": "We have no test on such magnets, and in our tests on four magnetic dioxides of actinides HSE06 missed the measured gap by 0.3 eV on average."}, "notes": ["Whether the gap is direct is judged in the zone of the magnetic cell, which is twice as large as the crystal's primitive cell and folds its bands.", "Spin–orbit coupling, which is left out, may narrow this gap.", "In our tests on 266 insulators with bismuth, it took 0.45 eV off the gap in the median, and up to 1.7.", "HSE06 with spin–orbit coupling isn't set up here for magnets.", "The remaining notes are on the crystal's structure and ground state.", "A partly filled 5f shell has several states in r²SCAN, and a calculation can end in one that is up to 0.1 eV per atom above the lowest, with another gap and another ranking of the magnetic orders.", "r²SCAN puts the filled 5f levels of plutonium too high and the empty ones too low, so the real gap may be much wider than r²SCAN's.", "The ground state's two gaps alone don't show whether spin–orbit coupling has inverted the bands.", "r²SCAN+rVV10 can choose the wrong magnetic order, or give one to a crystal that really has none."], "caution": "The crystal's structure or ground state is in some doubt; see the notes after the results.", "structure": {"cell": {"a": 7.156, "b": 12.364, "c": 7.662, "beta": 108.19}, "sites": [["K", "2a", 0, 0, 0], ["K", "4g", 0, 0.3312, 0], ["Bi", "4h", 0, 0.1665, 0.5], ["Pu", "2d", 0, 0.5, 0.5], ["S", "4i", 0.2389, 0, 0.713], ["S", "8j", 0.2359, 0.3348, 0.7104]], "relaxed_in": "r²SCAN+rVV10", "starting_structure": "a calculated one from the Alexandria database"}, "values": {"band_gap_eV": 2.72, "gap_type": "indirect", "least_direct_gap_eV": 2.79, "band_gap_with_spin_orbit_eV": null}, "ground_state": {"method": "r²SCAN+rVV10", "program": "dft", "energy_above_hull_meV_per_atom": 0, "band_gap_eV": 1.03, "band_gap_with_spin_orbit_eV": 0.59, "magnetic_order": "antiferromagnetic"}, "notes_on_the_results": {"notes": ["The remaining notes are on the crystal's structure and ground state.", "The ground state's moments on plutonium are the spins alone, without the orbital moments that spin–orbit coupling brings. The real moments on plutonium, and their order, may be quite different, or they may vanish."]}, "run_times": {"this_property": ["HSE06 single point with band energies (24 atoms, 12 k-points, bands at 4 k-points, spin-polarised): 17 min on 16 vCPUs (Intel Xeon).", "HSE06 single point with band energies (24 atoms, 12 k-points, bands at 4 k-points, spin-polarised): 8.1 min on 32 vCPUs (Intel Xeon).", "PBEsol+U single point, 2 runs (24 atoms, 4 k-points, spin-polarised): 37 to 39 s each on 4 vCPUs (Intel Xeon).", "PBEsol+U single point (24 atoms, 4 k-points, spin-polarised): 34 s on 16 vCPUs (AMD EPYC).", "PBEsol+U search for the lowest filling of the orbitals (24 atoms, 4 k-points, spin-polarised, light settings): 6.4 min on 4 vCPUs (Intel Xeon).", "Together these used 9.6 vCPU-hours."]}}